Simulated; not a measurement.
{"formula": "K3YTa2O8", "space_group": "P-3m1", "property": "relaxed structure and formation energy", "method": {"name": "r²SCAN", "program": "dft", "known_error": "On oxides and halides in our tests, it missed measured formation enthalpies by 0.07 eV per atom and volumes by 1% on average. Its competing phases and elements may have used any of our builds. Put on one zero, their energies agreed within 0.13 meV per atom in nine of ten, but about one magnetic run in fifty ended in another state."}, "notes": ["A learned potential took the relaxation's first steps, and DFT finished it. No distortion of lower symmetry was looked for, except any that an order of spins or orbitals brings, so the crystal may be unstable against one.", "The values with spin–orbit coupling rest on a further run, with no atom moved. All the others leave it out.", "The hull is built from a list of measured and predicted phases of these elements, in the same method. Most of those were relaxed by a learned potential and then loosely by DFT, which in a few left the potential's cell as it was.", "In our tests the cohesive energies of 22 transition metals missed by 0.4 eV per atom on average, and a compound carries its elements' errors in proportion.", "A label such as K1 counts that element's sites, in the structure's order.", "The formation energy is relative to bcc K, hcp Y (ferromagnetic in r²SCAN, unlike the real metal; the moments lower that metal by about 40 meV per Y atom), bcc Ta and O₂ molecules.", "Our list of phases has no other structure of this formula, so none was compared.", "In a wide-gap oxide of Ti, V, Nb, Ta, Mo or W, the gap in r²SCAN is typically 0 to 15% below the measured edge of absorption, by our tests."], "structure": {"cell": {"a": 6.1, "c": 7.615}, "sites": [["K", "1a", 0, 0, 0], ["K", "2d", "1/3", "2/3", 0.3336], ["Y", "1b", 0, 0, 0.5], ["Ta", "2d", "1/3", "2/3", 0.7725], ["O", "2d", "1/3", "2/3", 0.0092], ["O", "6i", 0.1697, 0.8303, 0.6796]], "relaxed_in": "r²SCAN", "before_relaxation": {"source": "a calculated one from the Alexandria database", "space_group": "P-3m1", "cell": {"a": 6.196, "c": 7.763}, "sites": [["K", "1a", 0, 0, 0], ["K", "2d", "1/3", "2/3", 0.3226], ["Y", "1b", 0, 0, 0.5], ["Ta", "2d", "1/3", "2/3", 0.7655], ["O", "2d", "1/3", "2/3", 0], ["O", "6i", 0.1697, 0.8303, 0.6764]]}}, "values": {"formation_energy_eV_per_atom": -2.903, "energy_above_hull_meV_per_atom": 59, "cohesive_energy_eV_per_atom": 6.14, "band_gap_eV": 4.96, "gap_is_direct": false, "least_direct_gap_eV": 5.02, "density_g_per_cm3": 4.71, "volume_Å3_per_atom": 17.53, "magnetic_order": "none", "formation_energy_with_spin_orbit_eV_per_atom": -2.902, "band_gap_with_spin_orbit_eV": 4.95, "least_direct_gap_with_spin_orbit_eV": 4.98, "dimensions_of_bonding": 3, "is_polar": false, "nearest_neighbours_Å": {"Ta–O": 1.8, "Y–O": 2.25, "K–O": 2.47}, "neighbours": {"K1": "12 O (6 at 3.03 and 6 at 3.52 Å)", "K2": "10 O (1 at 2.47, 6 at 3.05 and 3 at 3.15 Å)", "Y": "6 O at 2.25 Å [YO₆ octahedron]", "Ta": "4 O (1 at 1.80 and 3 at 1.87 Å) [TaO₄ tetrahedron]", "O1": "1 Ta at 1.80 Å and 4 K (1 at 2.47 and 3 at 3.52 Å)", "O2": "1 Ta at 1.87 Å, 1 Y at 2.25 Å and 4 K (1 at 3.03, 2 at 3.05 and 1 at 3.15 Å)"}, "shortest_distances_of_other_pairs_Å": {"K–Ta": 3.34, "K–Y": 3.74}, "lowest_mixture_of_other_formulas": [{"formula": "KTaO3", "space_group": "Pm-3m", "share_of_atoms": 0.536, "formation_energy_eV_per_atom": -2.928, "structure_is_from": "the Materials Project"}, {"formula": "K3TaO4", "space_group": "P-1", "share_of_atoms": 0.286, "formation_energy_eV_per_atom": -2.459, "structure_is_by_analogy": true}, {"formula": "Y2O3", "space_group": "Ia-3", "share_of_atoms": 0.179, "formation_energy_eV_per_atom": -3.871, "structure_is_from": "the Materials Project"}], "energy_above_that_mixture_meV_per_atom": 59}, "notes_on_the_results": {"notes": ["Through its 6 O, Y shares corners with 6 Ta. Through its 4 O, Ta shares corners with 3 Y. That count leaves out K.", "No moments survive from a start with parallel spins.", "The band gap is indirect, from M to Γ. The least direct gap lies at Γ."]}, "run_times": {"relaxation_and_ground_state": ["The learned potential PET-MAD, first guess at the structure, which DFT may not use (14 atoms): 13 s on 4 vCPUs (AMD EPYC).", "r²SCAN single point, 3 runs (14 atoms): from 6 s (36 k-points) to 18 s (144 k-points) on 4 vCPUs (Intel Xeon), summing to 35 s.", "r²SCAN relaxation (14 atoms, 36 k-points, 5 steps): 12 s on 4 vCPUs (Intel Xeon).", "r²SCAN single point with band energies, 2 runs (14 atoms, 36 k-points): 8 s (bands at 9 k-points) and 11 s (bands at 38 k-points) on 4 vCPUs (Intel Xeon).", "r²SCAN+SOC single point with band energies (14 atoms, 36 k-points, bands at 9 k-points): 7 s on 16 vCPUs (Intel Xeon).", "Together these used 7.1 vCPU-minutes."]}}